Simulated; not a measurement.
{"formula": "Cr2GeVSe6", "space_group": "R3", "property": "lattice thermal conductivity", "of": {"temperature_K": 300}, "method": {"name": "harmonic phonons by finite displacements in r²SCAN", "program": "Our DFT code for the forces and phonopy 4.13 for the interpolation, with our own scripts for the force constants and sums", "known_error": "In our tests of r²SCAN, 11 of 136 crystals with a measured structure had an imaginary mode, and in 7 crystals whose lowest mode was at 20i to 73i cm⁻¹, VASP's lay within 9 cm⁻¹ of it."}, "notes": ["The electrons are smeared by 0.15 eV, which weakens any anomaly that comes from the Fermi surface.", "The k-points can move a metal's low modes far: in our tests a denser mesh raised one by half in one metal, and made a large imaginary one real in another.", "Wavevectors q are in the reciprocal axes of the conventional cell.", "The remaining notes are on the crystal's structure and ground state.", "Without a U, r²SCAN can turn an insulating sulfide or selenide with moments into a metal, as r²SCAN did GaV₄S₈ in our tests, though most such metals had no gap in HSE06 either.", "r²SCAN can give a metal moments that are too large, or that the real one lacks, and can choose the wrong order."], "caution": "Some of these results are doubtful; see the notes after them.", "values": {"conductivity_W_per_m_K": null}, "structure": {"cell": {"a": 6.464, "c": 17.231}, "sites": [["Cr", "3a", 0, 0, 0], ["Cr", "3a", 0, 0, 0.4978], ["Ge", "3a", 0, 0, 0.1943], ["V", "3a", 0, 0, 0.6909], ["Se", "9b", 0.0049, 0.6898, 0.0926], ["Se", "9b", 0.0229, 0.3732, 0.2612]], "relaxed_in": "r²SCAN", "starting_structure": "a calculated one from the Alexandria database"}, "ground_state": {"method": "r²SCAN", "program": "our DFT code", "energy_above_hull_meV_per_atom": 101, "magnetic_order": "ferromagnetic"}, "notes_on_the_results": {"notes": ["No conductivity was calculated, since the Boltzmann equation needs every phonon to be real.", "The imaginary modes weren't calculated again with more k-points, although too few can make one where the bands are steep.", "There are imaginary modes at 2 of the 4 wavevectors that were calculated. The lowest calculated mode is 59i cm⁻¹ at q = (1/2, 0, 1/2). It has 44% of its kinetic energy on Ge, 34% on V and 19% on Se. So in r²SCAN the crystal would distort at 0 K, but that functional can invent such a mode in a magnetic metal. In our test it gave a stable ferromagnet (hcp Co) a mode of about 250i cm⁻¹ in two codes, where PBEsol has a real one at 266 cm⁻¹."]}, "run_times": {"this_property": ["Our DFT code, r²SCAN single point, 93 runs (spin-polarised): from 30 s (10 atoms, 288 k-points) to 6.1 min (20 atoms, 144 k-points) on 16 vCPUs, summing to 4.4 h.", "phonopy, phonon spectrum and thermal properties from given force constants (10 atoms): 3 s on 4 vCPUs (AMD EPYC).", "phonopy, phonon density of states from given force constants (10 atoms): 2 s on 4 vCPUs (AMD EPYC).", "Together these used 71 vCPU-hours."]}}